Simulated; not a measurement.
{"formula": "Rb2MoO2F4", "space_group": "Ama2", "property": "point defect", "of": {"defect": "O vacancy"}, "method": {"name": "DD-RSH-CAM supercell at one k-point, with the atoms held where r²SCAN left them after a search in PBEsol, and corrected for its size, with a higher spin's energy counted from its closed shell's by a second code", "program": "VASP 6.6.1, with our DFT code for the band gap and the permittivities, our DFT code for the energy of a higher spin against its closed shell, and pydefect 0.10.1 for the correction", "known_error": "Seven anion vacancies' levels were 0.2 eV from measured ones on average. None of those checks against measurement had a state whose energy was counted from its closed shell's by a second code, as one is here."}, "notes": ["Charges from +2 to 0 were calculated, in a supercell of 72 atoms whose images lie 10.4 Å apart. There, at one mean-value k-point, away from Γ, VASP relaxed six defect structures with PBEsol, and then, with r²SCAN, the best at each charge that the defect held. A relaxation stops, often at its first step in the second functional, once it is predicted to gain under 4 meV more in the first or 8 meV in the second, and that gain is counted. One that runs out of steps may have up to 50 meV left. The size correction (after Kumagai and Oba) uses a static permittivity of 6.1 to 7.8 by axis.", "VASP then ran DD-RSH-CAM on three of the defect's structures and on the perfect cell, with the atoms held. Those are the states that were stable in r²SCAN or might become so, and the hybrid hasn't tested any other charge. The valence-band top is the perfect cell's highest level, moved by r²SCAN's step from its k-point to the true top, and the gap of 8.1 eV is DD-RSH-CAM's by our DFT code. DD-RSH-CAM's share of exact exchange falls from 100% at short range to 41% at long range, which is the inverse of the crystal's electronic permittivity, and is half way between at 0.3 Å. Where a band edge is made of d levels whose shell isn't full, DD-RSH-CAM's gap can be far too wide: by 1 to 3 eV in the monoxides from MnO to NiO (Liu et al., 2020, J. Phys.: Condens. Matter 32, 015502). In our tests it is 0.7 eV too wide in TiO₂, whose shell is empty, and in LiCoO₂, whose cobalt has no moment, it is 6.5 eV where HSE06 gives 4.2.", "The remaining notes are on the crystal's structure and ground state.", "In a wide-gap oxide of Ti, V, Nb, Ta, Mo or W, the gap in r²SCAN is typically 0 to 15% below the measured edge of absorption, by our tests."], "caution": "Some of these results are doubtful; see the notes after them.", "values": {"host_band_gap_eV": 8.06, "stable_charges": [2, 1, 0], "further_charges_may_be_stable": true, "transition_levels": [{"charges": "+2/+1", "above_valence_band_eV": 2.62, "below_conduction_band_eV": 5.44}, {"charges": "+1/0", "above_valence_band_eV": 5.76, "below_conduction_band_eV": 2.31}]}, "structure": {"cell": {"a": 7.06, "b": 14.106, "c": 6.044}, "sites": [["Rb", "4b", 0.25, 0.0475, 0], ["Rb", "4b", 0.25, 0.2282, 0.4877], ["Mo", "4b", 0.25, 0.385, 0.0106], ["O", "8c", 0.0619, 0.3839, 0.1918], ["F", "4b", 0.25, 0.018, 0.458], ["F", "4b", 0.25, 0.2475, 0.974], ["F", "8c", 0.0694, 0.378, 0.7449]], "relaxed_in": "r²SCAN", "starting_structure": "a calculated one from the Materials Project"}, "ground_state": {"method": "r²SCAN", "program": "our DFT code", "energy_above_hull_meV_per_atom": 0, "magnetic_order": "none"}, "notes_on_the_results": {"notes": ["As the Fermi level rises through the gap, the defect's charge goes from +2 to +1, then 0. (+2/+1) lies 2.62 eV above the valence-band top and 5.44 eV below the conduction-band bottom. (+1/0) lies 5.76 eV above the valence-band top and 2.31 eV below the conduction-band bottom. No negative state was found to be stable in the gap.", "At a charge of +2, one F atom nearby moves 1.7 Å towards the site, and then has 1 Mo at 1.86 Å, while 2 other F atoms move 1.0 to 1.2 Å. At a charge of +1, with one unpaired electron and 82% of the atoms' spin on one Mo, one F atom nearby moves 1.8 Å towards the site, and then has 1 Mo at 1.91 Å, while one other F atom moves 1.1 Å. At a charge of 0, with two unpaired electrons and 77% of the atoms' spin on two Mo, one F atom nearby moves 1.5 Å towards the site, and then has 1 Mo at 1.93 Å and 1 Rb at 2.80 Å, while 2 other F atoms move 0.9 to 1.2 Å.", "Where a closed shell's last filled and first empty orbitals lay close in energy and were at least partly localised, our DFT code relaxed it in r²SCAN both without spin and as a triplet. For the charge of 0, where they lay 0.05 eV apart, the triplet was then relaxed in VASP too, and there it lies 0.39 eV lower than the closed shell, and so takes its place. Our DFT code then ran DD-RSH-CAM on both spins, each held at its own structure in r²SCAN. The higher spin's energy is VASP's for the closed shell plus our DFT code's difference, and its atoms' spins are our DFT code's, by Hirshfeld's partition. In DD-RSH-CAM the triplet at 0 is 1.14 eV lower than the closed shell, and takes its place. No state with opposed spins and no net moment was sought.", "At a charge of +2, DD-RSH-CAM leaves a force of 1.8 eV/Å, net of any in the perfect cell, on an atom, so that state might gain up to some tenths of an eV by relaxing.", "No run was made at a negative charge, since the search stops where PBEsol shows no level of the defect's own for more electrons, so such a state isn't ruled out.", "Each charge's spin was chosen at a k-point that splits degenerate levels, and in PBEsol unless another came close there or a triplet was run as above, so a higher one may be the true one. Only the nearest neighbours are listed, so longer bonds may be left out.", "Another form of this crystal is 1 meV per atom lower, so this one may be unstable to a distortion that this supercell can't hold."]}, "run_times": {"this_property": ["Our DFT code, r²SCAN DFPT permittivity and Born charges with their ground state (18 atoms, 36 k-points, further k-points of its own for the field's response): 14 s on 16 vCPUs (Intel Xeon).", "Our DFT code, RPA@r²SCAN dielectric matrix at one q-point with its ground state (18 atoms, 4 k-points, 1,256 empty bands, 150 eV screening cutoff): 27 s on 16 vCPUs (AMD EPYC).", "Our DFT code, DD-RSH-CAM single point (18 atoms, 3×3×3 k-mesh): 61 s on 16 vCPUs (Intel Xeon).", "Our DFT code, DD-RSH-CAM's screened stand-in single point with band energies (18 atoms, 3×3×3 k-mesh, bands at 2 k-points): 1.9 min on 16 vCPUs (Intel Xeon).", "Our DFT code, r²SCAN single point (18 atoms, 36 k-points): 19 s on 4 vCPUs (Intel Xeon).", "Our DFT code, HSE06 single point with band energies (18 atoms, 3×3×3 k-mesh, bands at 2 k-points): 37 s on 16 vCPUs (AMD EPYC).", "Our DFT code, r²SCAN single point with band energies (18 atoms, 72 k-points, bands at 4 k-points): 32 s on 4 vCPUs (Intel Xeon).", "Our DFT code, r²SCAN DFPT Γ-point phonons, permittivity and Born charges with their ground state (18 atoms, 36 k-points, further k-points of its own for the field's response): 31 s on 16 vCPUs (AMD EPYC).", "pydefect, finite-size charge corrections, 8 runs: 2 to 3 s each on 4 vCPUs, summing to 22 s.", "Our DFT code, r²SCAN relaxation of a supercell's atoms, to compare its spins, 2 runs (71 atoms, 1 k-point): 2.4 min (5 steps) and 16 min (spin-polarised, 10 steps) on 4 vCPUs (Intel Xeon).", "Our DFT code, DD-RSH-CAM single point of a supercell, to compare its spins, 2 runs (71 atoms, 1 k-point): 11 min and 23 min (spin-polarised) on 4 vCPUs (Intel Xeon).", "Its runs, timed or not, include those on the perfect crystal, and the semilocal search for the defect's structures."]}}